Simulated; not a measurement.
{"formula": "LaYNi2Si4", "space_group": "Amm2", "property": "plasma frequency and Fermi velocity", "method": {"name": "r²SCAN", "program": "The DFT code and BoltzTraP2 26.3.1", "known_error": "In our tests on 28 metals, its plasma frequencies missed the measured ones by 13% in the median and were mostly too high, most of all in the magnets Fe and FeSn, at 1.7 and 2.6 times the measured."}, "notes": ["BoltzTraP2 interpolated the bands from 643 irreducible k-points. The sums over the Fermi surface are at 300 K, without spin–orbit coupling. The plasma frequency is Drude's, unscreened. All electrons are taken to have one mean free path λ, which isn't calculated. Correlations that make electrons heavier are left out."], "values": {"plasma_frequency_eV": 4.39, "rms_fermi_velocity_1e5_m_per_s": 5.87, "resistivity_times_mean_free_path_1e-16_ohm_m2": 15.8, "lowest_plasma_frequency_eV": 3.46, "highest_plasma_frequency_eV": 4.88, "resistivity_times_mean_free_path_along_best_axis_1e-16_ohm_m2": 13.0, "resistivity_times_mean_free_path_along_worst_axis_1e-16_ohm_m2": 23.8}, "structure": {"cell": {"a": 4.027, "b": 4.108, "c": 16.505}, "sites": [["La", "2a", 0, 0, 0], ["Y", "2b", 0.5, 0, 0.2147], ["Ni", "2a", 0, 0, 0.7858], ["Ni", "2b", 0.5, 0, 0.4249], ["Si", "2a", 0, 0, 0.354], ["Si", "2a", 0, 0, 0.6496], ["Si", "2b", 0.5, 0, 0.5688], ["Si", "2b", 0.5, 0, 0.8542]], "relaxed_in": "r²SCAN", "starting_structure": "a calculated one from the Open Quantum Materials Database"}, "ground_state": {"method": "r²SCAN", "program": "dft", "energy_above_hull_meV_per_atom": 8, "magnetic_order": "none"}, "notes_on_the_results": {"notes": ["The plasma frequency is 4.88 eV along a, 4.69 along b and 3.46 along c, with a root mean square of 4.39. On their own k-mesh, these sums have 0.36 states per eV and atom at the Fermi level.", "The resistivity times λ is 13.0 × 10⁻¹⁶ Ω m² along a, 14.2 along b and 23.8 along c, with a harmonic mean of 15.8."]}, "run_times": {"this_property": ["r²SCAN single point with band energies (8 atoms, 320 k-points, bands at 102 k-points): 27 s on 4 vCPUs (AMD EPYC).", "r²SCAN single point with band energies, 4 runs (8 atoms, 320 k-points): from 11 s (bands at 258 k-points) to 15 s (bands at 643 k-points) on 16 vCPUs (AMD EPYC), summing to 52 s.", "BoltzTraP2, band interpolation and Boltzmann transport, 3 runs (8 atoms, 5 bands): from 5 s (102 irreducible k-points) to 7 s (643 irreducible k-points) on 4 vCPUs (AMD EPYC), summing to 17 s.", "Together these used 17 vCPU-minutes."]}}